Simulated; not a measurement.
{"formula": "Co7Se8", "space_group": "P3_121", "property": "magnetic ground state among collinear orders", "method": {"name": "r²SCAN", "program": "dft", "known_error": "On metals of V to Ni other than oxides and halides in our tests, it told rightly whether a magnet has a net moment or is an antiferromagnet in 82 of 96, made strong magnets' net moments 14% too large on average, and gave moments to 13 of 22 that have no magnetic order. Its competing phases and elements may have used any of our builds. Put on one zero, their energies agreed within 0.13 meV per atom in nine of ten, but about one magnetic run in fifty ended in another state."}, "notes": ["The moments are spins alone, and a site's is that within a sphere whose radius is about 0.4 of its atom's shortest bond.", "A label such as Co1 counts that element's sites, in the structure's order.", "Plain r²SCAN's moments in the antiferromagnetic metals that we tested were about right where the measured ones are large, but 1 to 2 μB too high where those are about 2 μB or less. Plain r²SCAN also gives moments, small or large, to many metals that have no magnetic order.", "Without a U, r²SCAN can turn an insulating sulfide or selenide with moments into a metal, as r²SCAN did GaV₄S₈ in our tests, though most such metals had no gap in HSE06 either."], "caution": "Some of these results are doubtful; see the notes after them.", "values": {"magnetic_order": "antiferromagnetic", "kind_of_order_is_decided_in_this_method": true, "net_moment_μB_per_formula_unit": 0.0, "site_moments_μB": {"Co1": [0.87, -0.87, 0.84, -0.84], "Co2": [0.76, -0.76, 0.64, -0.64], "Co3": [1.85, -1.85, 1.76, -1.76], "Co4": [0.86, -0.86], "Co5": [1.9, -1.9, 1.86, -1.86, 1.72, -1.72], "Se1": [0.05, -0.05, 0.01, -0.01], "Se3": [0.02, -0.02], "Se4": [0.04, -0.04, 0.0]}, "list_of_orders": [{"order": "the ground state's order (spins opposed in all of the Co1–Co3 pairs at 2.65 Å, all of the Co4–Co5 pairs at 2.70 Å, 1/3 of the Co1–Co2 pairs at 3.47 Å, 1/3 of the Co4–Co5 pairs at 4.53 Å, 2/3 of the Co3–Co4 pairs at 4.59 Å and 1/3 of the Co4–Co5 pairs at 4.59 Å)", "energy_meV_per_magnetic_atom": -8.7}, {"order": "spins opposed in all of the Co1–Co3 pairs at 2.65 Å, all of the Co4–Co5 pairs at 2.70 Å, all of the Co1–Co2 pairs at 3.47 Å, 1/3 of the Co4–Co5 pairs at 4.53 Å, none of the Co3–Co4 pairs at 4.59 Å and 1/3 of the Co4–Co5 pairs at 4.59 Å", "energy_meV_per_magnetic_atom": -5.7}, {"order": "spins opposed in 2/3 of the Co1–Co3 pairs at 2.65 Å, all of the Co4–Co5 pairs at 2.70 Å, all of the Co1–Co2 pairs at 3.47 Å, 1/3 of the Co4–Co5 pairs at 4.53 Å, 1/3 of the Co3–Co4 pairs at 4.59 Å and 1/3 of the Co4–Co5 pairs at 4.59 Å", "energy_meV_per_magnetic_atom": -1.5}, {"order": "parallel spins", "energy_meV_per_magnetic_atom": 0}]}, "structure": {"cell": {"a": 7.258, "c": 15.774}, "sites": [["Co", "3a", 0.0114, 0, "1/3"], ["Co", "3a", 0.4896, 0, "1/3"], ["Co", "3b", 0.0036, 0, "5/6"], ["Co", "6c", 0.0034, 0.508, 0.3278], ["Co", "6c", 0.0004, 0.5033, 0.8345], ["Se", "6c", 0.1656, 0.3342, 0.5835], ["Se", "6c", 0.1674, 0.8329, 0.5872], ["Se", "6c", 0.1684, 0.334, 0.2562], ["Se", "6c", 0.3327, 0.6683, 0.4116]], "relaxed_in": "r²SCAN", "starting_structure": "a calculated one from the Materials Cloud three-dimensional crystals database, as copied in the data set Massive Atomic Diversity"}, "ground_state": {"method": "r²SCAN", "program": "dft", "energy_above_hull_meV_per_atom": 74}, "notes_on_the_results": {"notes": ["By their coarse meshes of k-points, the list's energies can be several meV off.", "Spins are opposed in all of the Co1–Co3 pairs at 2.63 Å and in all of the Co2–Co5 pairs at 2.65 Å.", "This is the lowest state found from 111 collinear starts. The list's distances and energies, per Co, are from rougher runs with fewer k-points, on one structure close to the final one. With the two compared states relaxed and with the full k-points, this state lies 8.7 meV per Co below parallel spins. The list leaves out further states, from +2.4 up.", "By our own fit to the orders' energies, the couplings compete. So a non-collinear order, which this search leaves out, is likely to be lower on the undistorted crystal, although this order's distortion can make up for that.", "In its magnetic order, a distortion strains the crystal by up to 0.5% and shifts atoms by up to 0.04 Å, which is averaged out in the structure that is given. Before that averaging, 1/3 of Co3 has 6 Se at 2.50 Å and 2/3 has 6 Se at 2.48 to 2.55 Å; 1/3 of Co4 has 6 Se at 2.38 to 2.51 Å and 2/3 has 6 Se at 2.39 to 2.54 Å; 1/3 of Co2 has 6 Se (2 at 2.39, 2 at 2.45 and 2 at 2.48 Å) and 2/3 has 6 Se at 2.40 to 2.52 Å."]}}